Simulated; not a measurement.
{"formula": "FrGdZnTe3", "space_group": "Cmcm", "property": "orbital make-up of the electronic states", "method": {"name": "r²SCAN+rVV10, with Löwdin's projections of the states", "program": "our DFT code", "known_error": "In our tests on 61 crystals, our DFT code and VASP agreed within 0.05 eV on a centre and 1 point on a share nine times in ten, but another choice of orbitals often changes a share by 10 to 60% of itself, and typically moves a centre by 0.1 eV, or by 0.3 for an early metal's d and 0.7 for a metal's p."}, "notes": ["Our DFT code projects the states on free atoms' orbitals, made orthogonal by Löwdin's method, and our own script averages over energy, so counts and shares are approximate.", "A shell's centre is the mean energy of the middle 80% of its filled states, over all its element's atoms, and its marks are the means around their 10% and 90% points. Its count includes its share of the bonds, so a formally empty shell has one too.", "In our tests against measurement (in arXiv:1505.05245 and arXiv:2007.11150), r²SCAN put the d states of Zn and Cd 1.6 to 3.2 eV too high.", "r²SCAN puts Gd's filled 4f states about 3 eV too high, and its empty ones too low.", "Energies are from the valence-band top, and states are counted down to −12 eV, or −17 for Gd 5d, Zn 3d, Te 5s and Te 5p. A shell may have gaps between its marks, so its centre is a mean and needn't be a level. Weight in a distant band can pull a mark far out, and the centre too.", "The shares of the highest filled and the lowest empty state are means over any states that are degenerate with them. Those within 0.3 eV can differ, since a flatter band nearby can outweigh that state.", "The rest of the states lies in shells that aren't named, such as most elements' outer s, or in no orbital, as between the atoms. Most metals' empty p shells aren't projected on, so their neighbours' counts and shares take in part of that weight.", "The d shell of Gd is wide enough to take in part of the neighbours' states, so its weight in the filled states can be too high.", "These states are calculated without spin–orbit coupling, which would split Gd 4f and Te 5p.", "The remaining notes are on the crystal's structure and ground state.", "Nearly all the compounds of Fr from which the hull is built are copies of like elements' compounds, so a missing competing phase is likelier than usual.", "The gap in r²SCAN+rVV10 is typically 20 to 30% too narrow, by our tests.", "With spin–orbit coupling a gap in r²SCAN+rVV10 is usually too narrow, so it needn't be nearer the real one than the gap without.", "r²SCAN+rVV10 can choose the wrong magnetic order, or give one to a crystal that really has none."], "caution": "The crystal's structure or ground state is in some doubt; see the notes after the results.", "structure": {"cell": {"a": 4.414, "b": 17.065, "c": 11.725}, "sites": [["Fr", "4c", 0, 0.2572, 0.25], ["Gd", "4a", 0, 0, 0], ["Zn", "4c", 0, 0.5403, 0.25], ["Te", "4c", 0, 0.944, 0.25], ["Te", "8f", 0, 0.3785, 0.5586]], "relaxed_in": "r²SCAN+rVV10", "starting_structure": "a guess, made by putting other elements into another crystal's structure, with its cell estimated from like compounds, by learned potentials and a fit to DFT's volumes"}, "values": {"filled_shells": {"Gd 5d": {"electrons_per_atom": 1.9, "centre_eV": null, "lower_mark_eV": null, "upper_mark_eV": -1.2}, "Gd 4f": {"electrons_per_atom": 7.1, "centre_eV": -5.11, "lower_mark_eV": -5.1, "upper_mark_eV": -5.1}, "Zn 3d": {"electrons_per_atom": 10.0, "centre_eV": -6.86, "lower_mark_eV": -7.0, "upper_mark_eV": -6.8}, "Te 5s": {"electrons_per_atom": 1.8, "centre_eV": -10.5, "lower_mark_eV": -11.1, "upper_mark_eV": -8.3}, "Te 5p": {"electrons_per_atom": 4.8, "centre_eV": -1.81, "lower_mark_eV": -3.7, "upper_mark_eV": -0.7}}, "shares_within_0.3_eV_of_the_valence_band_top_percent": {"Te 5p": 91, "Gd 4f": 4, "Gd 5d": 2, "Zn 3d": 1, "the rest": 2}, "shares_within_0.3_eV_of_the_conduction_band_bottom_percent": {"Gd 4f": 91, "Gd 5d": 5, "Te 5p": 1, "the rest": 3}, "shares_of_the_highest_filled_state_percent": {"Te 5p": 93, "Gd 4f": 5, "Zn 3d": 1, "the rest": 2}, "shares_of_the_lowest_empty_state_percent": {"Gd 5d": 51, "Te 5p": 9, "Te 5s": 4, "the rest": 37}}, "ground_state": {"method": "r²SCAN+rVV10", "program": "our DFT code", "energy_above_hull_meV_per_atom": 0, "magnetic_order": "antiferromagnetic"}, "notes_on_the_results": {"notes": ["Part of Gd 5d lies far down, among the s bands, which pull its lower mark down to −9.6 eV, and can pull its centre too, which comes out at −2.76 eV, so neither is given as a value.", "The remaining notes are on the crystal's structure and ground state.", "The ground state's band edges weren't searched for again with spin–orbit coupling, so its gap with that may be too wide."]}, "run_times": {"this_property": ["Our DFT code, r²SCAN+rVV10 single point with density of states (24 atoms, 3×3×3 k-mesh, 245-point k-mesh for the density of states, spin-polarised): 16 min on 16 vCPUs (Intel Xeon)."]}}